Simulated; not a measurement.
{"step": "Al(CH3)* → Al* + CH3*", "covered_by": "Al*, 10 in the cell, or 9.8 a nm²", "face": "IrAl(110)", "about": "Part of a network of reactions for the thermal atomic layer deposition of IrAl on itself. The slab was cut from the crystal at rev-vdW-DF2's lattice (a = 3.006 Å), and is 6.5 Å thick, with its lowest 50% of atoms held and Al and Ir outermost. In rev-vdW-DF2 it had the lowest surface energy, by only 1 to 3%, of 8 endings of 5 low-index faces that aren't polar, each in its smallest cell, at chemical potentials midway between those of the film's equilibria with its two neighbouring solids. In rev-vdW-DF2's tests of this slab with Cl, CO and an adatom, a finer k-mesh than the energies' moved an energy of adsorption by up to 0.04 eV (2.2%), a wider cell (where the site was the same) by 0.02 eV (1.0%), and more held layers by 0.08 eV (4.1%), where the percentages are of those energies' mean size.", "method": "Plane-wave PAW DFT in our DFT code. rev-vdW-DF2 made the structures and vibrations, from starts that learned potentials proposed, and r²SCAN+rVV10, optB88-vdW and RPBE are single points on those structures. optB88-vdW is close kin to rev-vdW-DF2, so their agreement shows little. RPBE has no dispersion, so it binds large fragments too weakly, to the slab and to each other. A star marks what is adsorbed. Energies are electronic, with no zero-point energy unless they say so. PET-MAD ran with D3 dispersion. The slab is Al32Ir32, with its lowest 32 atoms held, in a cell of 1.02 nm² by 25 Å, with a dipole correction. Its k-mesh is 2×2 shifted for structures and 3×3 for energies, which are extrapolated from a Gaussian smearing of 0.2 eV. Each energy had a search for lower electronic states. rev-vdW-DF2's also tested for a magnet, and the other methods have spin only where it found one. In a bond or a structure the slab's atoms are marked (s) and the layer's (l), and z is from the slab's highest atom under the layer alone. Atoms count as bonded within 1.22 times the sum of their covalent radii plus 0.1 Å, and hollows of different stacking aren't told apart. Wavenumbers are with the slab held still, so by the reduced mass the stretch of a bond to one of its atoms is too low, by up to about half where that atom is much the lighter. The layer is held still too, so the stretch of a heavy atom's bond to one of its light atoms can be several times too low. The layer serves as the surface. Its atoms stay near their places in the lowest arrangement found in which all touch the slab, and none of the slab's moves by over about 1.8 Å. Each energy is taken against that layer alone. Whatever the equation names is added to the whole layer. Whether such a layer would form, or last at a process's temperature, isn't tested here. Each reactant and product is at its lowest found, in a cell of its own with the whole layer.", "the_layer_alone_in_rev-vdW-DF2": {"copies_by_their_bonds": {"Al to 2 Al and 1 Ir": 4, "Al to 1 Al and 2 Ir": 4, "Al to 2 Al and 2 Ir": 2}, "contacts_of_bonding_length_between_copies": {"Al–Al": 20}}, "search": "The learned potential PET-MAD began 18 scans and 40 guesses with the bonds half made, and refined the lowest. DFT tried 3 of its lowest paths, and a lower one may exist. Moves between sites are taken to be faster than the step.", "known_errors": ["Against 15 barriers of small molecules on Ru, Rh, Ir and NiAl, derived from measurements (three are those of functionals that match molecular beams, one of them RPBE), the mean absolute error was 0.41 eV (46% of the mean size) in rev-vdW-DF2, 0.50 (55%) in r²SCAN+rVV10, 0.35 (39%) in optB88-vdW and 0.16 (18%) in RPBE. On average rev-vdW-DF2 put the 7 from the gas 0.56 eV (77%) too low, the 5 splittings on the surface 0.29 eV (31%) too low and the 3 recombinations 0.28 eV (22%) too high. In rev-vdW-DF2, 29 differences between them of over 0.2 eV (0.87 on average) were 58% off, and 86% had the right sign. So rev-vdW-DF2 missed our pass mark (0.2 eV and 25%, with differences under 50% off and 85% right in sign). RPBE met it. Trends between faces are barely tested. No measured case had a halogen, a precursor or a large ligand, or was on Mo or a silicide.", "In all 26 whole reactions that were checked against tabulated enthalpies (of metal halides, carbonyls and RuO₄), all four methods put the way from the gaseous precursor to the film too far uphill, by a mean 1.6 to 1.9 eV a molecule (47% to 57% of the mean size). Their spread doesn't show this error, and how it's shared among the steps is unknown.", "That check is of clean faces. Among spectators only two values were checked, water's binding among O on Ru and CO's barrier to burning among O on Rh (with 0.44 of a layer, against the measured 0.5), and the mean absolute error was 0.18 eV (20% of the mean size) in rev-vdW-DF2, 0.33 (37%) in r²SCAN+rVV10, 0.18 (21%) in optB88-vdW and 0.27 (30%) in RPBE. These are too few for a pass.", "A lower arrangement may exist. A fragment that is no step's reactant has seldom had such a start.", "Of 161 random states and tops on covered faces, a search twice as long from another seed found one lower by over 0.1 eV for 29 (18%), by 1.12 eV at most, and only a higher one for 25. It found one for 1 of the 2 that had none.", "In 14 random cases with no spin in the narrower cells, VASP's r²SCAN+rVV10 gave the saddles' heights over their two ends within 0.008 eV of this program's on average (1.0% of their mean size), and 0.04 eV at worst."], "outcome": "The top is a saddle that was converged on DFT's forces, with a negative curvature along its mode. DFT relaxations from its two sides gave the structures before and after it. Those could stop at 0.05 eV/Å, so either may be a shelf and no true minimum.", "top_above_the_reactants_eV": {"covered": {"rev-vdW-DF2": 0.47, "r²SCAN+rVV10": 0.38, "optB88-vdW": 0.5, "RPBE": 0.42, "range": "0.12 eV, 27% of their mean size (0.12 eV without RPBE)"}, "clean": {"rev-vdW-DF2": 1.61, "r²SCAN+rVV10": 1.88, "optB88-vdW": 1.64, "RPBE": 1.93}}, "top_above_the_products_eV": {"covered": {"rev-vdW-DF2": 0.69, "r²SCAN+rVV10": 0.59, "optB88-vdW": 0.74, "RPBE": 0.7, "range": "0.15 eV, 22% of their mean size (0.15 eV without RPBE)"}, "clean": {"rev-vdW-DF2": 0.79, "r²SCAN+rVV10": 0.95, "optB88-vdW": 0.77, "RPBE": 0.81}}, "reaction_energy_eV": {"covered": {"rev-vdW-DF2": -0.22, "r²SCAN+rVV10": -0.2, "optB88-vdW": -0.24, "RPBE": -0.28, "range": "0.08 eV, 34% of their mean size (0.04 eV without RPBE)", "signs": "agree"}, "clean": {"rev-vdW-DF2": 0.83, "r²SCAN+rVV10": 0.93, "optB88-vdW": 0.87, "RPBE": 1.12}}, "rise_of_the_top_from_the_clean_face_eV": {"rev-vdW-DF2": -0.21, "r²SCAN+rVV10": -0.54, "optB88-vdW": -0.16, "RPBE": -0.48, "range": "0.38 eV, 109% of their mean size (0.38 eV without RPBE)", "signs": "agree"}, "rates": {"about": "By transition-state theory, at kT/h over the highest in free energy of the top and the two sides, with no tunnelling, diffusion or count of equivalent paths. Where two fragments meet, a constant is per site, and is to be multiplied by both coverages. The adsorbate's atoms vibrate harmonically on a rigid slab, with imaginary modes and those under 50 cm⁻¹ raised to that, which understates the entropy of what is loosely bound. They leave out the layer's own vibrations and the entropy of its arrangements.", "°C": [200, 300, 400], "forward": {"rev-vdW-DF2_zero_point_change_to_the_top_eV": -0.04, "rev-vdW-DF2_prefactor_over_the_top_at_300_°C_per_s": "3.6e+12", "log10_rate_constant_per_s": {"rev-vdW-DF2": [8.0, 8.8, 9.4], "r²SCAN+rVV10": [8.9, 9.5, 10.0], "optB88-vdW": [7.6, 8.5, 9.1], "RPBE": [8.5, 9.2, 9.7], "range": [1.3, 1.0, 0.9], "range_without_RPBE": [1.3, 1.0, 0.9]}}, "backward": {"rev-vdW-DF2_zero_point_change_to_the_top_eV": -0.03, "rev-vdW-DF2_prefactor_over_the_top_at_300_°C_per_s": "1.4e+12", "log10_rate_constant_per_s": {"rev-vdW-DF2": [5.1, 6.3, 7.2], "r²SCAN+rVV10": [6.2, 7.2, 8.0], "optB88-vdW": [4.5, 5.8, 6.8], "RPBE": [5.0, 6.2, 7.1], "range": [1.7, 1.4, 1.2], "range_without_RPBE": [1.7, 1.4, 1.2]}}}, "in_rev-vdW-DF2": {"apart": {"Al(CH3)*": "Al to 4 Al and 2 Ir", "Al*": "Al to 6 Al and 1 Ir", "CH3*": "C to 1 Al"}, "along_the_path": {"before": {"eV_against_the_top_on_the_structures_mesh": -0.44, "parting_Al1–C2_Å": 1.98, "bonded": "Al to 4 Al and 2 Ir"}, "top": {"eV_against_the_top_on_the_structures_mesh": 0.0, "parting_Al1–C2_Å": 2.14, "bonded": "Al to 4 Al and 2 Ir; C to 1 Al"}, "after": {"eV_against_the_top_on_the_structures_mesh": -0.46, "parting_Al1–C2_Å": 3.54, "bonded": "Al to 5 Al and 2 Ir; C to 1 Al"}}, "at_the_top": {"bonds_to_the_slab_Å": {"Al1–Ir(s)": [2.43, 2.84], "Al1–Al(l)": [2.63, 2.74, 2.86], "Al1–Al(s)": [2.7], "C2–Al(l)": [2.28]}, "own_bonds_Å": {"Al1–C2": 2.14, "C2–H3": 1.11, "C2–H4": 1.1, "C2–H5": 1.11}, "bader_charge_e": 0.57, "bader_charges_e": {"Al1": 1.38, "C2": -0.92, "H3": 0.03, "H4": 0.04, "H5": 0.04}, "work_function_eV": {"the_layer_alone": 4.29, "with_it": 3.98}, "wavenumbers_cm-1": "106i 65 125 127 223 318 367 450 582 1189 1360 1364 2855 2894 3008", "structure_Å": "Al1 0.00 0.00 1.99; C2 1.12 0.68 3.68; H3 2.17 0.69 4.04; H4 0.57 1.49 4.18; H5 0.77 -0.27 4.14; Al(s) -1.49 0.45 -0.22; Ir(s) 1.14 0.46 -0.10; Ir(s) -0.65 -2.05 0.13; Al(l) -2.14 -1.48 2.37; Al(l) 2.33 1.44 1.90; Al(l) -2.58 1.23 2.10"}}, "notes": ["The equation's Al* is a further atom on the whole layer, which is often bound more weakly than the layer's own, and its coverage isn't the layer's."], "doubts": ["Some of these results are doubtful; see the notes after them."], "notes_on_the_results": {"doubts": ["In rev-vdW-DF2 1 of 3 starts of Al(CH3)* didn't stay as they were. The lowest of those became Al* + CH3*, 0.02 eV below the given state, which may be short-lived."]}, "run_times": ["a search for a fragment's layers with the learned potential PET-MAD (84 atoms): 885 s on 16 vCPUs (AMD EPYC).", "anneals by molecular dynamics, and relaxations with a learned potential, and not DFT (74 atoms): 103 s on one shared H100.", "relaxations with a learned potential, and not DFT (74 atoms): 1 s on one shared H100.", "rev-vdW-DF2 relaxation of a slab in our DFT code, 5 runs (74 atoms): 35 to 65 s each on 16 vCPUs (AMD EPYC).", "rev-vdW-DF2 single point on a slab in our DFT code, with a search for lower electronic states, 4 runs (74 to 79 atoms): 15 to 376 s each on 16 vCPUs (AMD EPYC, Intel Xeon).", "a search for a fragment's poses with the learned potential PET-MAD (79 atoms): 130 s on 16 vCPUs (AMD EPYC).", "a search for a step's saddles with the learned potential PET-MAD (79 atoms): 487 s on 16 vCPUs (AMD EPYC).", "rev-vdW-DF2 search for a saddle and its ends in our DFT code, with the learned potential PET-MAD choosing the steps (79 atoms): 585 s on 16 vCPUs (AMD EPYC).", "r²SCAN+rVV10 single point on a slab in our DFT code, with a search for lower electronic states, 2 runs (74 to 79 atoms): 99 to 174 s each on 16 vCPUs (AMD EPYC).", "optB88-vdW single point on a slab in our DFT code, with a search for lower electronic states, 2 runs (74 to 79 atoms): 68 to 69 s each on 16 vCPUs (Intel Xeon).", "RPBE single point on a slab in our DFT code, with a search for lower electronic states, 2 runs (74 to 79 atoms): 62 to 182 s each on 16 vCPUs (Intel Xeon).", "rev-vdW-DF2 force constants of an adsorbate by finite differences in our DFT code (79 atoms): 422 s on 16 vCPUs (AMD EPYC)."]}